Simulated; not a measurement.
{"material": "amorphous SiO₂/largely crystalline HfO₂ with an oxide layer of 75% Ta and 25% Al", "family": "dipole layers between amorphous silica and largely crystalline hafnia", "design": {"dopant": "Al", "codopant": "Ta", "share": 75}, "added_cations_1e14_per_cm2": {"Al": 1.81, "Ta": 5.44}, "method": "Learned potentials made this structure. NEP89 quenched the two films, and PET-MAD relaxed them, and then, with every mass set to 25 u, melted the middle of the stack at 5000 K, held it at 3200 K for 4.5 ps, cooled it to 1400 K in 9 ps and then to 100 K, and relaxed it. r²SCAN at 500 eV (PAW, Γ point, dipole correction) then relaxed it for up to 12 steps, towards 0.12 eV/Å. Atoms tagged 0 stayed where the potentials put them, and those tagged 2 moved as one body. The undoped stacks' and crystalline oxides' values were calculated beforehand in the DFT code, with the same PAW files. A threshold shift is the vacuum step of a blank, which is the same stack with a layer of HfO₂, less this stack's.", "check_against_measurements": "This method missed its check: for six elements, differences between mean shifts were 0.32 V off, where 0.25 was allowed and predicting no change gives 0.44. That supports a large change's direction, and not its size. The other quantities are unchecked. Measured with Al alone, in other stacks: +40 mV for each 10¹⁴/cm² (Suarez-Segovia et al., IEEE Electron Device Letters), and +0.12 V for 0.56 nm of its oxide (Zheng et al., IEEE Transactions on Electron Devices, 2022).", "limits": "There is no silicon channel, gate metal or fixed charge, and the layer was put at the interface by hand. The potentials have no explicit long-range electrostatics. PET-MAD's energies favour large dipoles more than r²SCAN's do, so it probably exaggerates differences between layers. The slab's free faces can set its gap. The melt's height is fixed by an assumed volume for each oxide, which the added thickness mostly repeats.", "note": "This is one small glass. Its step scatters from glass to glass by 0.6 to 1.2 V, depending on the layer, so only the mean of many is a prediction. A state's shares are as the DFT code divides it among the atoms, and another division would give other shares.", "zero_of_the_shifts": "The blank only adds HfO₂ to HfO₂, which should shift nothing, yet its vacuum step lies 0.26 ± 0.05 V from that of the stack with no layer, for an unknown cause. So the zero of these shifts is unsure by about that much, and those from the blank were mostly more negative than the measured ones.", "threshold_shift_of_all_cells_V": {"mean": 0.017, "standard_error": 0.079, "cells": 126, "mean_from_the_stack_with_no_layer": 0.278}, "r2SCAN": {"vacuum_step_hafnia_less_silica_eV": -1.268, "slab_gap_eV": 4.087, "highest_filled_state_shares": {"O": 0.95, "Si": 0.0, "Hf": 0.05, "Al": 0.0, "Ta": 0.0}, "lowest_empty_state_shares": {"O": 0.35, "Si": 0.01, "Hf": 0.06, "Al": 0.01, "Ta": 0.57}, "threshold_shift_V": 0.214, "largest_force_left_eV_per_angstrom": 0.06, "dopants": {"Al": {"effective_coordination_number": 3.94, "oxygen_bond_angstrom": 1.78, "share_of_its_oxygens_on_Si": 0.12, "share_of_its_oxygens_on_Hf": 0.62}, "Ta": {"effective_coordination_number": 4.78, "oxygen_bond_angstrom": 1.924, "share_of_its_oxygens_on_Si": 0.23, "share_of_its_oxygens_on_Hf": 0.58}}, "Si_O_Si_bridges": 44, "oxygens_on_one_Si": 8, "O_O_bonds": 0}, "structure_from_the_learned_potentials": {"cell_angstrom": [10.5, 10.5, 29.0], "elements": "O Si O O O Si Si Si Si O O Si O O Si O O Si O O O Si O O O O O Si Si Si O O O O O Si O Si O Si O O O Si Si O O O Si Si O O Si O Si O O O O O O Si O O Si O O O O O O Si Hf O O Hf O Hf O Hf O O Hf O Hf O O O O O Hf Hf Hf O O Hf O O O Hf O Hf O Hf O O O O Hf Hf Hf Hf O Hf O O O Hf O O O O O Hf O Hf O O O O Hf O O O O Hf O O O O O Hf O O O Al O O Ta O O O O Ta Al O O O O Ta O Ta Ta O O O Ta O O O", "tags": "00010110100001111010110111100011010001011100000110011110100001100101011122221121112222111111222122112222111122111222211221212211111221112122221111111111111111111111111111", "positions_angstrom": [[9.705, 2.914, 5.105], [5.353, 4.503, 6.515], [2.316, 9.972, 5.629], [5.937, 3.781, 10.448], [0.91, 6.389, 7.445], [8.465, 2.887, 13.937], [6.077, 0.211, 11.238], [0.956, 6.766, 5.846], [2.152, 7.302, 11.419], [6.154, 0.969, 7.711], [7.594, 1.298, 5.543], [10.492, 2.656, 8.255], [0.578, 3.699, 7.159], [7.675, 8.808, 9.66], [4.736, 2.698, 10.678], [1.8, 7.382, 9.826], [1.533, 10.183, 10.518], [9.18, 1.547, 5.881], [5.378, 10.136, 9.894], [6.654, 5.392, 6.136], [0.849, 4.163, 11.606], [1.434, 0.294, 12.088], [1.204, 1.643, 8.633], [2.298, 9.399, 16.32], [8.943, 6.885, 13.201], [5.377, 1.597, 11.69], [8.987, 3.092, 12.372], [7.882, 5.614, 7.142], [3.874, 9.891, 6.166], [2.011, 6.292, 8.631], [0.684, 7.278, 12.105], [6.479, 6.298, 9.808], [5.508, 2.968, 5.998], [2.838, 5.855, 11.691], [10.183, 0.298, 5.532], [0.75, 9.684, 6.095], [4.953, 0.424, 5.463], [7.782, 7.222, 9.437], [9.308, 1.839, 7.48], [2.294, 4.514, 10.975], [0.553, 1.621, 11.82], [3.385, 3.361, 11.231], [0.666, 5.363, 5.023], [6.073, 1.426, 6.145], [3.725, 6.947, 6.328], [9.153, 5.271, 6.297], [5.13, 4.514, 8.136], [2.117, 4.841, 9.365], [10.27, 2.97, 11.368], [10.303, 4.247, 5.838], [4.221, 5.457, 5.871], [9.922, 3.077, 9.754], [0.776, 0.107, 9.101], [9.295, 9.027, 11.677], [6.301, 4.769, 9.241], [3.804, 10.355, 7.73], [9.707, 0.06, 9.535], [2.442, 7.147, 5.392], [4.506, 8.368, 6.091], [0.769, 9.697, 7.728], [0.193, 8.203, 5.629], [9.622, 7.445, 11.815], [7.649, 0.486, 11.058], [7.91, 7.113, 7.792], [4.909, 0.551, 8.68], [3.131, 8.385, 12.082], [7.689, 4.542, 8.363], [4.333, 1.928, 9.311], [3.37, 6.848, 7.925], [2.961, 0.426, 12.673], [9.005, 6.745, 10.457], [8.626, 9.852, 10.46], [0.814, 6.567, 23.539], [0.806, 2.565, 21.971], [0.814, 5.09, 22.155], [4.312, 1.313, 23.551], [9.332, 6.034, 16.295], [2.633, 9.79, 18.322], [2.564, 5.416, 23.971], [0.63, 2.428, 19.79], [4.31, 0.344, 18.32], [6.873, 6.83, 15.131], [6.061, 3.976, 22.445], [6.064, 0.165, 23.977], [0.81, 1.31, 23.551], [7.81, 10.344, 22.157], [6.655, 1.051, 19.558], [9.537, 6.437, 19.825], [5.974, 9.006, 20.087], [2.469, 3.353, 14.424], [6.202, 5.072, 18.66], [2.403, 4.826, 18.629], [7.812, 6.566, 23.541], [4.308, 7.814, 21.963], [0.812, 10.345, 22.149], [0.938, 3.111, 15.821], [2.561, 2.607, 23.925], [7.807, 2.566, 21.965], [0.176, 7.98, 15.401], [9.782, 10.124, 18.538], [6.064, 7.856, 23.919], [7.811, 1.315, 23.549], [4.313, 10.341, 22.162], [2.562, 3.974, 22.449], [9.388, 1.287, 19.565], [0.751, 8.718, 18.318], [1.302, 0.742, 18.867], [9.913, 10.428, 16.553], [6.062, 9.228, 22.447], [9.561, 9.231, 22.435], [4.892, 7.467, 16.271], [0.761, 7.503, 19.893], [3.014, 3.814, 16.953], [4.312, 6.561, 23.546], [2.556, 7.859, 23.916], [9.554, 2.61, 23.927], [7.808, 7.816, 21.956], [9.392, 5.219, 18.178], [6.934, 0.918, 16.988], [9.563, 5.421, 23.969], [4.311, 5.09, 22.156], [4.246, 5.486, 18.846], [9.562, 7.861, 23.906], [4.219, 7.289, 19.953], [4.308, 2.562, 21.966], [2.56, 9.227, 22.441], [2.378, 6.337, 20.136], [4.13, 8.132, 18.114], [7.87, 3.824, 18.195], [6.224, 3.818, 20.263], [7.797, 7.726, 19.82], [9.563, 0.166, 23.967], [6.062, 5.415, 23.97], [2.634, 8.908, 20.214], [7.662, 6.414, 18.227], [7.802, 2.609, 19.869], [2.557, 0.164, 23.97], [6.118, 6.513, 20.14], [7.811, 5.093, 22.154], [0.814, 7.815, 21.952], [6.059, 2.607, 23.92], [9.56, 3.978, 22.45], [8.149, 9.144, 14.983], [9.591, 3.762, 20.278], [0.472, 3.542, 17.945], [6.304, 5.132, 15.01], [7.763, 1.414, 14.231], [9.75, 2.954, 14.918], [3.24, 4.761, 15.299], [7.959, 9.22, 18.42], [5.201, 0.202, 14.536], [0.892, 6.152, 18.001], [0.754, 10.036, 13.405], [0.818, 10.025, 15.361], [1.102, 6.691, 16.25], [2.267, 3.586, 20.137], [4.74, 5.117, 14.229], [7.431, 4.036, 14.37], [5.98, 9.148, 16.615], [6.894, 0.104, 15.334], [5.537, 5.374, 16.644], [8.721, 7.346, 15.001], [4.185, 9.546, 13.265], [9.622, 8.955, 20.337], [1.209, 5.165, 15.37], [5.792, 9.507, 12.287], [6.06, 10.212, 18.443], [2.96, 6.596, 16.203], [4.266, 8.213, 14.547], [1.486, 1.241, 15.589]]}, "structure_after_r2SCAN": {"cell_angstrom": [10.5, 10.5, 29.0], "elements": "O Si O O O Si Si Si Si O O Si O O Si O O Si O O O Si O O O O O Si Si Si O O O O O Si O Si O Si O O O Si Si O O O Si Si O O Si O Si O O O O O O Si O O Si O O O O O O Si Hf O O Hf O Hf O Hf O O Hf O Hf O O O O O Hf Hf Hf O O Hf O O O Hf O Hf O Hf O O O O Hf Hf Hf Hf O Hf O O O Hf O O O O O Hf O Hf O O O O Hf O O O O Hf O O O O O Hf O O O Al O O Ta O O O O Ta Al O O O O Ta O Ta Ta O O O Ta O O O", "tags": "00010110100001111010110111100011010001011100000110011110100001100101011122221121112222111111222122112222111122111222211221212211111221112122221111111111111111111111111111", "positions_angstrom": [[9.705, 2.914, 5.105], [5.353, 4.503, 6.515], [2.316, 9.972, 5.629], [5.928, 3.782, 10.445], [0.91, 6.389, 7.445], [8.26, 3.039, 13.735], [6.07, 0.238, 11.225], [0.956, 6.766, 5.846], [2.101, 7.356, 11.368], [6.154, 0.969, 7.711], [7.594, 1.298, 5.543], [10.492, 2.656, 8.255], [0.578, 3.699, 7.159], [7.616, 8.824, 9.629], [4.712, 2.716, 10.665], [1.734, 7.398, 9.785], [1.47, 10.193, 10.457], [9.18, 1.547, 5.881], [5.355, 10.138, 9.9], [6.654, 5.392, 6.136], [0.817, 4.208, 11.574], [1.338, 0.373, 11.965], [1.204, 1.643, 8.633], [2.053, 9.564, 16.061], [8.797, 6.878, 13.023], [5.341, 1.608, 11.679], [8.875, 3.212, 12.209], [7.882, 5.614, 7.142], [3.874, 9.891, 6.166], [2.011, 6.292, 8.631], [0.643, 7.32, 12.081], [6.472, 6.301, 9.803], [5.508, 2.968, 5.998], [2.787, 5.916, 11.674], [10.183, 0.298, 5.532], [0.75, 9.684, 6.095], [4.953, 0.424, 5.463], [7.757, 7.239, 9.414], [9.308, 1.839, 7.48], [2.278, 4.552, 10.977], [0.43, 1.674, 11.708], [3.376, 3.404, 11.221], [0.666, 5.363, 5.023], [6.073, 1.426, 6.145], [3.725, 6.947, 6.328], [9.153, 5.271, 6.297], [5.13, 4.514, 8.136], [2.131, 4.85, 9.361], [10.205, 3.059, 11.294], [10.303, 4.247, 5.838], [4.221, 5.457, 5.871], [9.896, 3.16, 9.688], [0.73, 0.12, 9.061], [9.261, 9.051, 11.599], [6.302, 4.77, 9.24], [3.804, 10.355, 7.73], [9.654, 0.083, 9.462], [2.442, 7.147, 5.392], [4.506, 8.368, 6.091], [0.769, 9.697, 7.728], [0.193, 8.203, 5.629], [9.593, 7.473, 11.724], [7.629, 0.523, 11.006], [7.91, 7.113, 7.792], [4.909, 0.551, 8.68], [3.073, 8.502, 11.917], [7.689, 4.542, 8.363], [4.323, 1.93, 9.304], [3.37, 6.848, 7.925], [2.85, 0.583, 12.532], [9.03, 6.771, 10.357], [8.582, 9.877, 10.394], [0.499, 6.72, 23.192], [0.491, 2.718, 21.624], [0.499, 5.243, 21.808], [3.997, 1.466, 23.205], [9.076, 6.092, 16.016], [2.365, 9.986, 18.042], [2.249, 5.57, 23.624], [0.331, 2.586, 19.469], [4.036, 0.542, 17.987], [6.608, 6.943, 14.888], [5.747, 4.129, 22.098], [5.749, 0.318, 23.631], [0.496, 1.463, 23.204], [7.495, 10.497, 21.81], [6.363, 1.148, 19.28], [9.239, 6.586, 19.493], [5.666, 9.133, 19.775], [2.304, 3.486, 14.168], [5.895, 5.182, 18.329], [2.117, 4.987, 18.328], [7.498, 6.719, 23.195], [3.994, 7.967, 21.617], [0.497, 10.498, 21.803], [0.751, 3.271, 15.554], [2.246, 2.76, 23.579], [7.492, 2.72, 21.619], [-0.094, 8.101, 15.183], [9.475, 10.275, 18.233], [5.75, 8.009, 23.572], [7.496, 1.468, 23.203], [3.998, 10.494, 21.816], [2.247, 4.128, 22.103], [9.099, 1.443, 19.25], [0.472, 8.897, 18.001], [1.022, 0.919, 18.554], [9.599, 10.584, 16.261], [5.747, 9.381, 22.1], [9.246, 9.384, 22.089], [4.668, 7.589, 16.035], [0.466, 7.661, 19.552], [2.713, 3.939, 16.68], [3.998, 6.714, 23.2], [2.241, 8.012, 23.57], [9.24, 2.764, 23.581], [7.493, 7.969, 21.61], [9.098, 5.301, 17.907], [6.732, 1.033, 16.749], [9.248, 5.574, 23.622], [3.996, 5.243, 21.809], [3.956, 5.676, 18.483], [9.248, 8.015, 23.56], [3.934, 7.435, 19.632], [3.994, 2.716, 21.619], [2.246, 9.38, 22.095], [2.088, 6.496, 19.816], [3.895, 8.339, 17.824], [7.555, 3.927, 17.859], [5.91, 3.946, 19.921], [7.503, 7.837, 19.486], [9.248, 0.32, 23.62], [5.748, 5.568, 23.623], [2.334, 9.065, 19.891], [7.354, 6.524, 17.89], [7.484, 2.725, 19.529], [2.243, 0.318, 23.623], [5.821, 6.638, 19.804], [7.497, 5.247, 21.807], [0.5, 7.969, 21.606], [5.744, 2.76, 23.574], [9.245, 4.131, 22.104], [7.92, 9.232, 14.709], [9.271, 3.93, 19.916], [0.199, 3.696, 17.647], [6.032, 5.265, 14.664], [7.598, 1.548, 14.006], [9.491, 3.181, 14.769], [3.046, 4.921, 15.033], [7.674, 9.334, 18.121], [5.001, 0.393, 14.382], [0.599, 6.294, 17.695], [0.642, 10.059, 13.208], [0.558, 10.149, 15.135], [0.866, 6.808, 15.956], [1.969, 3.749, 19.829], [4.476, 5.331, 13.879], [7.155, 4.158, 14.044], [5.759, 9.269, 16.342], [6.724, 0.232, 15.097], [5.207, 5.395, 16.287], [8.48, 7.428, 14.775], [4.064, 9.707, 13.111], [9.333, 9.095, 20.003], [1.02, 5.324, 15.017], [5.776, 9.559, 12.298], [5.753, 10.324, 18.145], [2.718, 6.725, 15.984], [4.002, 8.394, 14.396], [1.191, 1.387, 15.276]]}, "run_times": ["melt and quench of 2 cells with the learned potential PET-MAD, 64 runs (170 atoms): 2,696 to 5,265 s each on 4 vCPUs (AMD EPYC, Intel Xeon).", "r²SCAN relaxation, 128 runs (170 atoms): 122 to 1,030 s each on 16 vCPUs (AMD EPYC, Intel Xeon).", "HSE06 single point, 4 runs (170 atoms): 577 to 1,175 s each on 16 vCPUs (Intel Xeon)."]}